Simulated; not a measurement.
{"formula": "Fe4PdPt3", "space_group": "Pmmm", "property": "magnetic moments under pressure", "method": {"name": "r²SCAN, from cells of slightly less and more volume with the shape and atoms relaxed, at 0 K", "program": "dft", "known_error": "In our tests of r²SCAN on three strongly magnetic metals, the net moment's fall with pressure was within 12% of the measured one in two of them, but three times too small in YFe₂, and in 29 crystals whose d ln m/d ln V was 1 or more, another meta-GGA found no magnetic order in half, and typically differed by a factor of two in the rest."}, "notes": ["The values leave out spin–orbit coupling.", "The remaining notes are on the crystal's structure and ground state.", "r²SCAN puts the magnetic metals Cr, Fe and Co too low in energy beside many of their compounds, so one that has been made can seem unstable, most of all where that element is among its competing phases.", "r²SCAN can give a metal moments that are too large, or that the real one lacks, and can choose the wrong order."], "values": {"log_moment_slope_with_log_volume": 0.35, "hydrostatic_bulk_modulus_GPa": 208}, "structure": {"cell": {"a": 3.717, "b": 3.865, "c": 7.718}, "sites": [["Fe", "1a", 0, 0, 0], ["Fe", "1c", 0, 0, 0.5], ["Fe", "2r", 0, 0.5, 0.2508], ["Pd", "1f", 0.5, 0.5, 0], ["Pt", "1h", 0.5, 0.5, 0.5], ["Pt", "2s", 0.5, 0, 0.2482]], "relaxed_in": "r²SCAN", "starting_structure": "a calculated one from the Alexandria database"}, "ground_state": {"method": "r²SCAN", "program": "dft", "energy_above_hull_meV_per_atom": 3, "magnetic_order": "ferromagnetic"}, "notes_on_the_results": {"notes": ["With 2% less and more volume (steps of 0.02 in ln V), and the shape and atoms relaxed, in the same magnetic order, the pressure changes by +4.38 and −3.96 GPa, which is a bulk modulus of 208 GPa. Each 1% of volume changes a by 0.33%, b by 0.34% and c by 0.33%.", "The integral of the spin density's size, which is 1.95 μB per atom, changes by −0.72% when squeezed and by +0.69% when stretched, so d ln m/d ln V is 0.35. The net moment changes by −0.083 and +0.081 μB per formula unit."]}, "run_times": {"this_property": ["r²SCAN relaxation in a fixed cell, 6 runs (8 atoms, 800 k-points, spin-polarised): from 20 s (1 step) to 38 s (4 steps) on 16 vCPUs (AMD EPYC), summing to 2.6 min."]}}